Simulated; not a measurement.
{"formula": "ScMg4Zn5", "space_group": "P4/mmm", "property": "plasma frequency and Fermi velocity", "method": {"name": "r²SCAN", "program": "The DFT code and BoltzTraP2 26.3.1", "known_error": "In our tests on 28 metals, its plasma frequencies missed the measured ones by 13% in the median and were mostly too high, most of all in the magnets Fe and FeSn, at 1.7 and 2.6 times the measured."}, "notes": ["BoltzTraP2 interpolated the bands from 768 irreducible k-points. The sums over the Fermi surface are at 300 K, without spin–orbit coupling. The plasma frequency is Drude's, unscreened. All electrons are taken to have one mean free path λ, which isn't calculated. Correlations that make electrons heavier are left out.", "These are the figures of the magnetic order that is given, and can change much with that order."], "caution": "The crystal's structure or ground state is in some doubt; see the notes after the results.", "values": {"plasma_frequency_eV": 5.92, "rms_fermi_velocity_1e5_m_per_s": 8.25, "resistivity_times_mean_free_path_1e-16_ohm_m2": 12.6, "lowest_plasma_frequency_eV": 5.48, "highest_plasma_frequency_eV": 6.13, "resistivity_times_mean_free_path_along_best_axis_1e-16_ohm_m2": 12.5, "resistivity_times_mean_free_path_along_worst_axis_1e-16_ohm_m2": 12.9, "spin_polarisation_of_current_percent": -8}, "structure": {"cell": {"a": 3.235, "c": 16.75}, "sites": [["Sc", "1a", 0, 0, 0], ["Mg", "2g", 0, 0, 0.2024], ["Mg", "2g", 0, 0, 0.4009], ["Zn", "1d", 0.5, 0.5, 0.5], ["Zn", "2h", 0.5, 0.5, 0.1044], ["Zn", "2h", 0.5, 0.5, 0.3016]], "relaxed_in": "r²SCAN", "starting_structure": "a calculated one from the Alexandria database"}, "ground_state": {"method": "r²SCAN", "program": "dft", "energy_above_hull_meV_per_atom": 61, "magnetic_order": "ferromagnetic", "kind_of_order_is_decided_in_this_method": false}, "notes_on_the_results": {"notes": ["The plasma frequency is 6.13 eV in the ab plane and 5.48 along c, with a root mean square of 5.92.", "The resistivity times λ is 12.5 × 10⁻¹⁶ Ω m² in the ab plane and 12.9 along c, with a harmonic mean of 12.6.", "The mean plasma frequency is 4.01 eV for the majority spin and 4.36 eV for the minority spin, which add in squares. In these sums the two spins have 0.18 and 0.16 states per eV and atom, with root-mean-square velocities of 7.64 and 8.90 × 10⁵ m/s. With one relaxation time, the current's spin polarisation is 8%, in favour of the minority spin.", "The remaining notes are on the crystal's structure and ground state.", "The magnetic order is undecided, since the lowest states are too close to rank with confidence. DFT often gives a metal weak moments that the real one lacks, so this one's may not be real."]}, "run_times": {"this_property": ["r²SCAN single point with band energies, 7 runs (10 atoms, 484 k-points, spin-polarised): from 17 s (bands at 128 k-points) to 40 s (bands at 768 k-points) on 16 vCPUs (AMD EPYC), summing to 3.0 min.", "BoltzTraP2, band interpolation and Boltzmann transport, 4 runs (10 atoms, 16 bands): from 25 s (128 irreducible k-points) to 39 s (768 irreducible k-points) on 4 vCPUs (AMD EPYC), summing to 2.2 min.", "Together these used 56 vCPU-minutes."]}}